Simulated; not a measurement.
{"title": "A matched pair for the selective deposition of Ru: Ru(dmpd)₂, with no inhibitor, on Ru(0001) and on SiOCH", "precursor": "Ru(dmpd)₂ [bis(2,4-dimethylpentadienyl)ruthenium]", "co-reactant": "H₂ [hydrogen]", "series": ["Selective deposition: each precursor, with no inhibitor, on two surfaces. The first is bare Ru(0001), and the second is methylated amorphous SiO₂ (a model of SiOCH), with 2.8 Si–CH₃ and 1.4 OH per nm²", "Selective deposition: Ru(dmpd)₂ [bis(2,4-dimethylpentadienyl)ruthenium], with no inhibitor, on two surfaces. The first is bare Ru(0001), and the second is each member in turn"], "method": "Plane-wave PAW DFT, on periodic slabs. Learned potentials quenched any glass and proposed the poses and paths, and r²SCAN+rVV10 refined the lowest, so it gives the structures, bond lengths and charges. The other functionals' energies are single points on those structures, with hybrids only where the slab has a gap. A lower pose or path may exist, and only a few sorts of first reaction were searched.", "known_errors": "Such calculations failed our test of whether they predict a measured selectivity. A kinetic rule, which we fixed beforehand, turned their energies into a call of growth on one surface, on the other, or with no selectivity. It was right for 22 of 50 published cases (44%), where always saying “no selectivity” is right for 25. Of the 25 selective cases it got 6 and had 3 backwards, and it called 9 of the other 25 selective. Where all the functionals agreed it was right for 19 of 38. On 24 further cases it got 11, as does that same guess. This tests the slabs, the energies and that rule together, and says nothing of any one energy's accuracy. The simpler comparisons of rates that are given here weren't tested themselves, and neither they nor the methods' agreement should be read as a forecast of whether or where a film grows. Each surface is one small, ideal patch, which is taken to stay as it is. A rate is that of the most reactive site that was found, however scarce, so a face with few such sites can seem as reactive as one with many. Steps, grain boundaries, dirt, later reactions, the precursor's decomposition in the gas and the growth of nuclei are left out, so a ratio of first steps' rates isn't a film's selectivity. This method's transition states missed our check against measurements: r²SCAN+rVV10 put 18 of 19, mostly of small molecules on silicon and metals, lower against the gas than experiments do, and was off by 0.38 eV on average (76% of their mean size, or 3.7 decades in a rate at 250 °C), and rev-vdW-DF2 by 0.30 eV (59%). A second check judged r²SCAN+rVV10's mean errors by pass marks that we fixed beforehand. Its measurements are mostly of small molecules, and its desorptions mostly of weakly bound ones, near 200 K. The 55 free-energy barriers to desorption from metals were 22% off, mostly too high, which passes, but is no better than guessing one value for all (rev-vdW-DF2 was 30% off, mostly too low, and misses). Without Au and Ag r²SCAN+rVV10's error is 32%, which would miss. The 31 on bare oxides and graphite were 18% off, which passes (rev-vdW-DF2 was 29% off, and misses). The 20 prefactors of desorption were 1.5 decades off, mostly too high, which only just passes, but is no better than guessing one value for all. The 16 free-energy barriers to a first reaction on metals were 26% off, mostly too low, which misses (rev-vdW-DF2 was 26% off, mostly too low, and misses). The 14 free-energy barriers to a layer's decomposition on metals were 51% off, mostly too high, which misses, and is no better than guessing one value for all (rev-vdW-DF2 was 50% off, and misses). The worst was four times too high, in a perfect layer that left its fragments no free site, and 3 more layers gave no value. The 10 chances that a precursor reacts at a collision were 4.2 decades off, too high in 8, which misses, and is no better than guessing one value for all (rev-vdW-DF2 was 4.0 decades off, too high in 8, and misses). About half of those references are our estimates from the dose that saturates a face, whereas the calculation is for its best site. The 12 chances that H₂ or CH₄ reacts at a collision with a metal were 1.6 decades off, too high in 12, which passes (rev-vdW-DF2 was 1.0 decades off, too high in 10, and passes). The 43 full layers' densities were 27% off, which misses. On metals the outcome was right for 42 of 43 molecules that react on heating, and 18 of 27 that leave whole, which misses. Another 5 of its slowest cases hadn't ended. No rate was checked for a precursor of Mo, Ru or Hf, on a native oxide, or for any precursor on a layer. The SiOCH slab may not be in its lowest form. ", "definitions": "Energies are electronic ones, in eV, with no zero-point term. A binding energy, a top and a reaction energy count from the surface and the molecule apart, and are negative where they lie lower. A reaction's top is its highest saddle, or what stands in for one, and its products may lie higher still. Its barrier is that top above the whole molecule's bound state, as it's given. No barrier was searched between that state and the gas or a path's start, so the desorption barrier is taken as the binding's size. A reaction's values are those of the site where its path was followed, and its product may lie lower at another. A table of the fastest reaction's rates takes each method's own fastest at each temperature. A star marks what is bound to the surface, and ·H a molecule or ligand that has taken up a hydrogen.", "rates": {"about": "Rates are by transition-state theory, from each named method's energies on r²SCAN+rVV10's structures, with a value for each temperature. The spread is the range of the methods' logarithms. rev-vdW-DF2 and optB88-vdW are close kin, so their agreement shows little. Gases are ideal, with their translation, rigid rotation, symmetry number and spin. Calculated vibrations are r²SCAN+rVV10's harmonic ones, of the whole molecule and of the surface's light atoms that it engages. A small imaginary one counts as real, and any under 50 cm⁻¹ is raised to that. Every site is taken to cover 0.2 nm², to match the calculated one, to ignore its neighbours and to trap each molecule that strikes it while it's empty. Desorption follows from that by detailed balance. “At once” marks a constant over kT/h, about 10¹³ s⁻¹, where this theory fails and no spread is given. A reaction's rate is how fast an unreacted site is converted for good, if that were its only reaction. A product can fall back until its by-product leaves, or until a further step uses it up, which is assumed to take a second. Only the time that a site spends unreacted is counted, so a rate can exceed that step's. An H atom that splits off an arriving molecule on a metal is assumed not to return. The rate includes the wait for a molecule, so it can't exceed the collisions, and methods that all reach that limit may still differ on the barrier. Tunnelling, other conformers and a weakly bound molecule's free gliding are left out, so the spread isn't the whole error. These are single steps on an ideal face, and not rates of growth.", "celsius": [150, 250, 350], "pressures_Pa": {"precursor": 10, "co-reactant": 100}}, "surfaces": {"Ru(0001)": {"is": "bare Ru(0001)", "work_function_eV": {"r²SCAN+rVV10": 5.15}}, "SiOCH": {"is": "methylated amorphous SiO₂ (a model of SiOCH), with 2.8 Si–CH₃ and 1.4 OH per nm²", "note": "This is one patch of 1.5 nm² of one glass, whose sites differ from each other and from other patches'. It has strained small rings, and hollows about 5 Å deep. Its methyls are all on top, where a real low-k film also has them inside, and often pores.", "slab's_band_edges_from_the_vacuum_eV": {"r²SCAN+rVV10": {"highest_filled": -7.73, "lowest_empty": -1.43}, "HSE06-D3(BJ)": {"highest_filled": -8.57, "lowest_empty": -1.24}}}}, "precursor_on_the_clean_surfaces": {"Ru(0001)": {"doubts": ["Some of these results are doubtful; see the notes after them."], "whole_molecule": {"shortest_distances_Å": {"its Ru to the face's Ru": 2.62, "its C to the face's Ru": 2.16}, "its_most_stretched_bond": "Ru–C, by 91%", "bader_charge_of_the_bound_molecule_e": -0.93, "binding_energy_eV": {"r²SCAN+rVV10": -3.71, "rev-vdW-DF2": -3.01, "optB88-vdW": -2.71, "spread": "1.00 eV (27%)"}, "vibrations": "calculated", "desorption": {"log10_prefactor_per_second_at_250_C": 19.7, "log10_rate_constant_per_second": {"r²SCAN+rVV10": [-27.1, -18.2, -12.1], "rev-vdW-DF2": [-18.8, -11.4, -6.5], "optB88-vdW": [-15.1, -8.5, -4.0], "spread": [12.0, 9.7, 8.1]}}}, "fastest_reaction_by_r²SCAN+rVV10_at_250_C": {"equation": "Ru(dmpd)₂ → C₁₄H₂₁Ru* + H*, by C–H scission", "doubts": ["Some of these results are doubtful; see the notes after them."], "sort": "scission of one of its C–H bonds", "lengths_at_its_top_Å": {"C–H, parting": 1.42}, "bader_charge_of_the_gas's_atoms_at_its_end_e": -1.31, "barrier_eV": {"r²SCAN+rVV10": 0.06, "rev-vdW-DF2": 0.06, "optB88-vdW": 0.1, "spread": "0.04 eV"}, "top_eV": {"r²SCAN+rVV10": -3.65, "rev-vdW-DF2": -2.96, "optB88-vdW": -2.6, "spread": "1.05 eV (29%)"}, "reaction_energy_eV": {"r²SCAN+rVV10": -4.45, "rev-vdW-DF2": -3.7, "optB88-vdW": -3.37, "spread": "1.08 eV (24%)"}, "vibrations": "calculated", "notes_on_the_results": {"doubts": ["On its path the molecule comes near its periodic image, so the values include that contact.", "Its reaction energy is that of a lower form of the product, to which no way was calculated."]}}, "log10_rate_of_the_fastest_reaction_per_site_per_second": {"r²SCAN+rVV10": [4.2, 4.1, 4.1], "rev-vdW-DF2": [4.2, 4.1, 4.1], "optB88-vdW": [4.2, 4.1, 4.1], "spread": [0.0, 0.0, 0.0]}, "notes_on_the_results": {"doubts": ["The bound molecule comes within 2.5 Å of its periodic image, so its energy includes that contact.", "The bound molecule has a bond far longer than in the gas (Ru–C, by 91%), so it's only loosely called whole. Its binding, and the barriers that count from it, are those of a molecule that has already opened or partly come apart."]}}}, "co_reactant_on_the_clean_surface": {"Ru(0001)": {"doubts": ["Some of these results are doubtful; see the notes after them."], "whole_molecule": {"shortest_distances_Å": {"its H to the face's Ru": 1.7}, "its_most_stretched_bond": "H–H, by 28%", "bader_charge_of_the_bound_molecule_e": -0.07, "binding_energy_eV": {"r²SCAN+rVV10": -0.68, "rev-vdW-DF2": -0.51, "optB88-vdW": -0.43, "spread": "0.25 eV (37%)"}, "vibrations": "calculated", "desorption": {"log10_prefactor_per_second_at_250_C": 14.7, "log10_rate_constant_per_second": {"r²SCAN+rVV10": [7.1, 8.5, 9.5], "rev-vdW-DF2": [9.1, 10.2, 10.9], "optB88-vdW": [10.1, 11.0, 11.6], "spread": [3.0, 2.5, 2.1]}}}, "fastest_reaction_by_r²SCAN+rVV10_at_250_C": {"equation": "H₂ → H* + H*", "doubts": ["Some of these results are doubtful; see the notes after them."], "sort": "scission of its H–H bond", "lengths_at_its_top_Å": {"H–H, parting": 1.17}, "bader_charge_of_the_gas's_atoms_at_its_end_e": -0.56, "barrier_eV": {"r²SCAN+rVV10": 0.02, "rev-vdW-DF2": 0.03, "optB88-vdW": 0.04, "spread": "0.02 eV"}, "top_eV": {"r²SCAN+rVV10": -0.66, "rev-vdW-DF2": -0.48, "optB88-vdW": -0.38, "spread": "0.28 eV (42%)"}, "reaction_energy_eV": {"r²SCAN+rVV10": -1.38, "rev-vdW-DF2": -1.17, "optB88-vdW": -1.04, "spread": "0.34 eV (25%)"}, "vibrations": "calculated", "notes_on_the_results": {"doubts": ["By r²SCAN+rVV10 at 250 °C its H could return within a second, so its rate holds only if that H is carried off."]}}, "log10_rate_of_the_fastest_reaction_per_site_per_second": {"r²SCAN+rVV10": [6.3, 6.2, 6.2], "rev-vdW-DF2": [6.3, 6.2, 6.2], "optB88-vdW": [6.3, 6.2, 6.2], "spread": [0.0, 0.0, 0.0]}, "notes_on_the_results": {"doubts": ["The bound molecule has a bond far longer than in the gas (H–H, by 28%), so it's only loosely called whole."]}}}, "co_reactant_on_what_the_precursor_leaves_at_250_C": {"SiOCH": {"the_fragment": "It's the product of O–H* + Ru(dmpd)₂ → O–Ru(dmpd)* + Hdmpd. The fragment is taken as given. By r²SCAN+rVV10 at 250 °C and 10 Pa it forms at 10^-5.3 s⁻¹ for each site. That first reaction has doubts of its own. An atom that is called the face's may be the fragment's.", "cell": "1.45 nm², 127 atoms before the gas, 1×1 k-points and 540 eV", "whole_molecule": {"shortest_distances_Å": {"its H to the face's Ru": 1.77}, "its_most_stretched_bond": "H–H, by 13%", "bader_charge_of_the_bound_molecule_e": -0.02, "binding_energy_eV": {"r²SCAN+rVV10": -0.54, "rev-vdW-DF2": -0.43, "optB88-vdW": -0.51, "HSE06-D3(BJ)": -0.54, "ωB97M-V": -0.59, "spread": "0.16 eV (30%)"}, "vibrations": "calculated", "desorption": {"log10_prefactor_per_second_at_250_C": 15.3, "log10_rate_constant_per_second": {"r²SCAN+rVV10": [10.2, 11.2, 11.8], "rev-vdW-DF2": [11.4, 12.2, 12.7], "optB88-vdW": [10.6, 11.5, 12.1], "HSE06-D3(BJ)": [10.1, 11.1, 11.8], "ωB97M-V": [9.6, 10.7, 11.4], "spread": [1.8, 1.5, 1.3]}}}, "fastest_reaction_by_r²SCAN+rVV10_at_250_C": {"equation": "Ru(dmpd)* + H₂ → RuH* + Hdmpd", "doubts": ["Some of these results are doubtful; see the notes after them."], "sort": "transfer of its hydrogen to the fragment's dmpd", "lengths_at_its_top_Å": {"H–H, parting": 1.56, "H–C, forming": 1.72, "Ru–H, forming": 1.61}, "barrier_eV": {"r²SCAN+rVV10": 0.27, "rev-vdW-DF2": 0.28, "optB88-vdW": 0.32, "HSE06-D3(BJ)": 0.35, "ωB97M-V": 0.43, "spread": "0.16 eV (59%)"}, "top_eV": {"r²SCAN+rVV10": -0.27, "rev-vdW-DF2": -0.16, "optB88-vdW": -0.18, "HSE06-D3(BJ)": -0.19, "ωB97M-V": -0.16, "spread": "0.11 eV (41%)"}, "reaction_energy_with_the_by_product_in_the_gas_eV": {"r²SCAN+rVV10": 3.08, "rev-vdW-DF2": 3.36, "optB88-vdW": 3.27, "HSE06-D3(BJ)": 2.78, "ωB97M-V": 2.69, "spread": "0.67 eV (22%)"}, "the_same_with_the_product_settled_to_a_lower_form_which_the_rates_do_not_use_eV": {"r²SCAN+rVV10": 2.6, "rev-vdW-DF2": 2.95, "optB88-vdW": 2.89, "HSE06-D3(BJ)": 2.42, "ωB97M-V": 2.24, "spread": "0.71 eV (27%)"}, "desorption_barrier_of_the_by_product_eV": {"r²SCAN+rVV10": 3.53, "rev-vdW-DF2": 3.65, "optB88-vdW": 3.61, "HSE06-D3(BJ)": 3.19, "ωB97M-V": 3.07, "spread": "0.58 eV (16%)"}, "vibrations": "calculated", "log10_prefactor_per_second_at_250_C": 12.5, "notes_on_the_results": {"doubts": ["By r²SCAN+rVV10 at 250 °C its product mostly falls back, so its rate rests on the assumed further step, and would be higher if that is quicker.", "The total spin changes on its way, and that crossing wasn't calculated."]}}, "log10_rate_of_the_fastest_reaction_per_site_per_second": {"r²SCAN+rVV10": [-6.1, -6.8, -7.4], "rev-vdW-DF2": [-7.9, -8.3, -8.6], "optB88-vdW": [-7.3, -7.8, -8.2], "HSE06-D3(BJ)": [-6.5, -7.2, -7.7], "ωB97M-V": [-6.8, -7.5, -7.9], "spread": [1.8, 1.5, 1.2]}, "other_reactions": [{"equation": "Ru(dmpd)* + H₂ → RuH(dmpd)* + H*, with that H on an atom that held the fragment", "r²SCAN+rVV10": {"top_eV": 0.47, "reaction_energy_eV": 0.37}, "notes_on_the_results": {"doubts": ["At 250 °C its product mostly falls back."]}}]}}, "comparison": {"about": "These are calculated steps on ideal slabs, and no forecast of whether or where a film grows, even where the methods agree. A rule that we built on such steps called 22 of 50 published cases of selective deposition rightly (44%), where always saying “no selectivity” gets 25. What follows comes from the same states as the rates above. The precursor's uptake is how often an empty site gains it for at least a second. Where the bound molecule stays that long, every collision is assumed to count, less any that a calculated saddle before that state turns back. Otherwise it's the collisions times the chance of its likeliest reaction that leaves its central atom there. It has a range where a product can fall back or carry that atom off, or where the whole molecule, if it ignored its neighbours, would fill most sites but leaves within a second, as the further step that uses that state up takes a second or no time. Where r²SCAN+rVV10 has a by-product leave within that second, its calculated exit is the further step, and gives no range.", "log10_of_the_precursor's_uptake_on_Ru(0001)_over_that_on_SiOCH": {"r²SCAN+rVV10": [10.8, 9.5, 8.7], "rev-vdW-DF2": [11.5, 10.2, 9.3], "optB88-vdW": [7.7, 7.0, 6.6], "spread": [3.8, 3.2, 2.7]}, "at_250_C": "By r²SCAN+rVV10, on Ru(0001) the precursor binds by 3.7 eV and stays, and is assumed to be taken up at every collision, which is an upper limit, as any barrier on its way in is left out. On Ru(0001) its bound state already has a bond far longer than in the gas, and so is partly reacted. On SiOCH the precursor is taken up by reacting (O–H* + Ru(dmpd)₂ → O–Ru(dmpd)* + Hdmpd), at about 10^-5 s⁻¹. On SiOCH that reaction may have an easier way than the one that is given, so the rate may be too low. Its calculated uptake is at least tenfold faster on Ru(0001) by all 3 methods."}}